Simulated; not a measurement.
{"film": "amorphous InGaZnO₄ of low density (5.53 g/cm³)", "defect": "one H in an oxygen vacancy", "series": "Single H atoms in oxygen vacancies in amorphous InGaZnO₄ of low density (5.53 g/cm³), from site to site", "method": "Plane-wave PAW DFT in our DFT code, at the one k-point (¼, ¼, ¼) and at the film's own fixed lattice. r²SCAN found the structures, with the middle of a smooth cutoff at 330 eV in the searches and then at 540 eV. HSE06, DD-PBE0 and HISS are single points at those structures, at 510 eV. DD-PBE0 has 1/ε∞ = 0.292 of exact exchange, by the film's calculated ε∞, and HISS is a double range-separated hybrid. An even number of electrons was relaxed without spin, and then tested for a lower magnetic state in r²SCAN, but in the hybrids only at saddles with a narrow gap. \"HSE06, relaxed\" is no single point, but has each structure converged again in HSE06. At each charge DFT relaxed starting structures about the site, and for a full shell that stayed there a learned potential proposed more. The lowest form at the site was taken, which needn't be the lowest in the cell. Where hops were searched, it then settled, step by step, into any lower minimum that it reaches with its electrons kept, either over less than 0.2 eV or, if that minimum is no hop away, by a way no higher than its lowest hop. Values are for the settled form unless they say otherwise. Only forms with the H on metal were searched, and a hydroxyl beside trapped electrons may lie lower. Further electrons count as the defect's if a metal within 4.2 Å of the H has a good share of them, so their trap may be a new bond beside it. Some starts at −1 moved metals or an O by 1 to 3 Å to make room for one, and how fast such a form arises is unknown. The learned potential followed up only the first round of those starts, and only where that gave a new or lower form. A formation energy has the Fermi level at the conduction edge, counts O from ½O₂ and H from ½H₂ at rest, and has Kumagai and Oba's correction for a charge's images. A level (q/q′) is the Fermi level at which those charges tie. Levels are counted from the same method's conduction edge in the perfect cell, with its atoms at rest, so a negative one is in the gap and a positive one in the band. That edge is at Γ, from a 2×2×2 mesh. Electrons that spread over more than a quarter of the atoms are the band's, and give no value. Atoms' shares and charges, lengths and harmonic wavenumbers are r²SCAN's. A free energy adds the ideal gas and three modes for each atom that comes or goes, and no other change in the film's vibrations or edges. To see whether the glass itself had relaxed, each full shell's form was undone, with any missing O put back in the best of up to 25 holes. A form one hop away wasn't, and may include such a gain. It's the end of one of the lowest few hops, and others may end lower. In, Ga and Zn count as bonded to O within 2.65, 2.35 and 2.5 Å, and to H within 2.45, 2.2 and 2.25. A bond to O is broken or made if it passes that by 0.15 Å on both sides. Coordinates are in Å from the O, the vacant site, the H or the middle of two H.", "film's_making": "The film is modelled by 8 cubic, periodic and stoichiometric cells of 168 atoms, with no surface and no hydrogen of their own. A learned potential cooled each from a melt, at 10 K/ps from 1,900 to 700 K, in a swollen box that it then released, which left it less dense, with wider voids. r²SCAN relaxed the cells to zero pressure, though a cube keeps a shear stress of about 1 GPa, and aged them: it put a vacancy (neutral, and +2) or a proton at each O, or a hydride beside each metal atom, relaxed, undid that and relaxed again, and kept any form that was over 0.04 eV lower with no O–O or metal–metal bond. A wider search can still find lower ones. A sputtered or ALD film isn't made so, and its structure may differ.", "known_errors": "At 34 sites r²SCAN's search was repeated with twice the effort and another seed. Of their 60 forms, 49 kept their energy within 0.05 eV. Seven came out lower, by up to 0.4 eV (about 30% of r²SCAN's gap), and four higher, by up to 0.75. Forms in five compositions were relaxed again in cells eight times as large, in r²SCAN at the lower cutoff and with no new search. Some bare vacancies then gave their electrons to the band, and fell by 0.4 to 1.5 eV (30% of r²SCAN's gap or more), so the small cell can hold forms that a film wouldn't. They were all three neutral ones whose filled level lay within 0.3 eV of the conduction edge, three of 13 from there to 0.7, and seven of nine at +1 within 0.6, but none of 13 deeper forms. With electrons kept at the defect, 39 levels moved by 0.05 eV (root mean square; 4% of that gap), and 81 formation energies by 0.06, but 20 others, in which more than five atoms move over 0.5 Å, by 0.18 (15%). At the same structures, 16 r²SCAN levels differed in VASP by 0.04 eV, and 40 formation energies by 0.07 (root mean squares; 3 and 5% of the gap). From each method's conduction edge, 29 levels lay on average 0.57 eV higher in r²SCAN than in the RPA with G₀W₀'s edge, and 0.40 higher in HSE06 (19 and 14% of G₀W₀'s gap). DD-PBE0's and HISS's differed from the RPA's by 2 and 5% of it (root mean squares), though their gaps are 17% wider. Those tests were made before starts that rearrange the film were added at −1. With about twice the starts, that form's energy then stayed within 0.05 eV at 11 of 16 sites, fell at two, by up to 0.7 eV (about half of r²SCAN's gap), and rose at three, by up to 0.5. In cells eight times as large, 20 forms with two electrons trapped beside one H were relaxed again too. Five of the nine whose filled level lay over r²SCAN's conduction edge or within 0.3 eV of it gave them to the band, but none of 11 deeper ones. With their electrons kept, their levels moved by 0.05 eV (root mean square; 3% of r²SCAN's gap). ", "lab_check": "We found no measured thermodynamic level or formation energy of this defect in an amorphous film, so those and their trends with composition are unchecked. In crystalline ZnO, r²SCAN makes H on an O site a shallow donor, as is observed. Five of hydrogen's harmonic wavenumbers in crystalline ZnO and In₂O₃ were 5.3% from measured ones in r²SCAN (root mean square, with the stretches' anharmonicity taken out), which just misses our bar of 5%. This defect's two were 8% low and 5% high. HSE06's gap of amorphous InGaZnO₄ is 21% under measured ones, and DD-PBE0's and HISS's are 8 to 9% over.", "cell": {"atoms": "In24 Ga24 Zn24 O96", "side_Å": 13.11, "film's_density_g/cm³": 5.53}, "site": "cell 1, site 110 (GaZn2), an O that was chosen at random, apart from its cell's others", "that_O_in_the_perfect_film": {"its_metals_(and_how_many_O_each_has)": "Ga at 1.80 Å (4 O), Zn at 1.87 Å (4 O), Zn at 1.97 Å (4 O)", "Bader_charge_e": -1.31, "electron's_potential_energy_over_the_mean_at_O_eV": 0.25, "atoms_within_3.5_Å_xyz": "O 0.00 0.00 0.00; Ga 0.19 0.14 -1.78; Zn 1.18 0.36 1.41; Zn -1.26 -1.48 0.33; O -2.79 -0.40 -0.10; O -0.06 -2.47 1.43; O 1.83 0.95 -2.00; O 0.05 -1.58 -2.52; O -1.11 1.17 -2.55; O 3.09 0.27 0.76; O 0.85 2.15 2.28; Zn -2.75 1.11 -1.47; Zn 2.75 1.78 -0.50; O 1.00 -0.51 3.19; Zn -2.99 0.48 1.60"}, "cell's_gap_eV": {"r²SCAN": 1.36, "HSE06": 2.53, "DD-PBE0": 3.64, "HISS": 3.42, "HSE06, relaxed": 2.61}, "calculated_static_permittivity_in_the_correction": 11.0, "charges": [{"charge": "+1", "starting_structures": "27", "hydrogen_is": "H on metal", "hydrogen": [{"nearest_O_Å": 2.592, "its_metals": "Ga at 1.63 Å (3 O), Zn at 1.79 Å (4 O)", "Bader_charge_e": -0.43}], "from_the_chosen_site_Å": 0.42, "film's_change": {"furthest_move": "Ga by 0.99 Å", "move_over_0.5_Å": "2 Ga, 2 O and 2 Zn", "bonds_broken": "2 In–O, 1 Ga–O and 2 Zn–O", "bonds_made": "1 Ga–O and 3 Zn–O"}, "atoms_within_3.5_Å_xyz": "H 0.00 0.00 0.00; Ga 0.04 -0.23 -1.61; Zn 1.15 -0.13 1.37; O 1.73 0.50 -1.87; O -2.48 -0.75 -0.17; O 0.40 -2.23 1.28; Zn -1.58 -2.10 0.93; O -1.12 0.84 -2.53; O 0.71 1.75 2.22; O -0.09 -1.93 -2.37; Zn 2.70 1.38 -0.45; O 3.06 -0.13 0.82; Zn -3.08 0.39 1.25; Zn -2.87 0.89 -1.68", "H's_wavenumbers_cm⁻¹": [1669, 885, 661], "formation_energy_eV": {"r²SCAN": 2.9, "HSE06": 2.95, "DD-PBE0": 3.48, "HISS": 3.63, "HSE06, relaxed": 2.99}, "of_which_the_images'_correction_in_r²SCAN_eV": 0.1, "to_add_for_a_free_energy_eV": {"note": "Those two gases can't be in equilibrium together. In H₂, water sets a far lower potential for O, which wasn't calculated."}}, {"charge": "0", "starting_structures": "11, of which 6 gave electrons to the conduction band", "hydrogen_is": "H on metal", "hydrogen": [{"nearest_O_Å": 2.69, "its_metals": "Zn at 1.66 Å (4 O), Ga at 2.00 Å (3 O), Zn at 2.22 Å (4 O)", "Bader_charge_e": -0.43}], "trapped_electrons": {"of_the_highest_filled_level": "Ga with 3 O has 30% (and gains 0.61 e), Zn with 4 O has 9% (and gains 0.09 e)", "closest_of_those_metals": "Ga–Zn at 2.84 Å, against 3.11 in the perfect film"}, "from_the_chosen_site_Å": 0.53, "film's_change": {"furthest_move": "O by 1.57 Å", "move_over_0.5_Å": "10 O, 1 Ga, 1 Zn and 1 In", "bonds_broken": "3 In–O and 2 Zn–O", "bonds_made": "1 In–O, 1 Ga–O and 5 Zn–O"}, "trapped_electrons'_Kohn–Sham_level_eV": {"r²SCAN": -0.08, "HSE06": -0.63, "DD-PBE0": -1.61, "HISS": -1.21, "HSE06, relaxed": -0.71}, "formation_energy_eV": {"r²SCAN": 4.63, "HSE06": 4.52, "DD-PBE0": 4.62, "HISS": 5.02, "HSE06, relaxed": 4.52}}, {"charge": "−1", "starting_structures": "104, of which 46 gave electrons to the conduction band, 4 trapped their charge elsewhere in the film and 2 went to another place or bonding", "hydrogen_is": "H on metal", "hydrogen": [{"nearest_O_Å": 2.575, "its_metals": "Ga at 1.60 Å (3 O), Zn at 1.96 Å (4 O)", "Bader_charge_e": -0.42}], "trapped_electrons": {"of_the_highest_filled_level": "Ga with 3 O has 22% (and gains 0.77 e), Zn with 3 O has 19% (and gains 0.45 e)", "closest_of_those_metals": "Ga–Zn at 2.39 Å, against 2.83 in the perfect film"}, "from_the_chosen_site_Å": 0.7, "film's_change": {"furthest_move": "O by 2.46 Å", "move_over_0.5_Å": "6 O, 1 In and 1 Zn", "bonds_broken": "2 In–O, 2 Ga–O and 2 Zn–O", "bonds_made": "2 In–O and 2 Zn–O"}, "atoms_within_3.5_Å_xyz": "H 0.00 0.00 0.00; Ga 0.15 -0.52 -1.51; Zn 1.16 -0.64 1.45; O 0.64 -2.40 0.68; O 1.83 0.20 -1.83; O -2.37 -1.09 0.03; O 0.80 1.34 2.33; O -1.07 0.40 -2.58; Zn 2.75 1.06 -0.36; Zn -1.36 -2.42 1.15; Zn -2.70 0.50 -1.53; O 0.05 -2.22 -2.26; O -2.79 1.66 -0.05; O 3.11 -0.46 0.86; Zn -2.94 0.08 1.43; Ga 1.05 2.94 1.45; O 2.00 2.83 -0.09", "H's_wavenumbers_cm⁻¹": [1694, 827, 724], "trapped_electrons'_Kohn–Sham_level_eV": {"r²SCAN": -0.73, "HSE06": -1.43, "DD-PBE0": -2.43, "HISS": -2.02, "HSE06, relaxed": -1.46}, "formation_energy_eV": {"r²SCAN": 4.47, "HSE06": 4.22, "DD-PBE0": 3.85, "HISS": 4.32, "HSE06, relaxed": 4.17}, "of_which_the_images'_correction_in_r²SCAN_eV": 0.06, "to_add_for_a_free_energy_eV": {"note": "Those two gases can't be in equilibrium together. In H₂, water sets a far lower potential for O, which wasn't calculated."}}], "level_(+1/−1)_from_the_conduction_edge_eV": {"r²SCAN": 0.78, "HSE06": 0.63, "DD-PBE0": 0.19, "HISS": 0.35, "HSE06, relaxed": 0.59}, "stable_charge_at_the_conduction_edge,_before_any_hop": {"r²SCAN": "+1", "HSE06": "+1", "DD-PBE0": "+1", "HISS": "+1", "HSE06, relaxed": "+1"}, "those_methods_agree_on_it": true, "formation_energy_of_this_site's_vacancy_with_no_H,_before_any_settling_elsewhere,_by_charge_eV": {"+2": {"r²SCAN": 2.76, "HSE06": 2.91, "DD-PBE0": 3.91, "HISS": 3.95, "HSE06, relaxed": 2.97}, "0": {"r²SCAN": 3.53, "HSE06": 3.28, "DD-PBE0": 3.39, "HISS": 3.73, "HSE06, relaxed": 3.27}}, "energy_of_filling_it_from_H₂,_for_each_H,_with_electrons_at_the_conduction_edge_eV": {"from charge 0 to +1": {"r²SCAN": -0.63, "HSE06": -0.33, "DD-PBE0": 0.09, "HISS": -0.11, "HSE06, relaxed": -0.28}, "from charge +2 to +1": {"r²SCAN": 0.14, "HSE06": 0.05, "DD-PBE0": -0.43, "HISS": -0.33, "HSE06, relaxed": 0.03}}, "repeats": [{"method": "Exact exchange with RPA correlation in our DFT code, on r²SCAN's orbitals, with a screening cutoff of 200 eV and at the same k-point and structures. The program warns of so coarse a mesh, but in one InGaZnO₄ cell a 2×2×2 one moved a level and two barriers by under 0.01 eV (about 1% of a barrier). The gap and the edge are G₀W₀'s, on r²SCAN, with a 2×2×2 mesh and a screening cutoff of 100 eV, and the images' correction is r²SCAN's.", "cell's_gap_eV": 3.04, "level_(+1/−1)_from_the_conduction_edge_eV": 0.26}], "notes": ["At charge 0, in r²SCAN, the highest filled level lies over the conduction edge or within 0.6 eV of it, so in a larger cell the band may take its electrons.", "At charge −1, the film doesn't go back once the defect is undone, but in r²SCAN stays 0.14 eV over where it began."], "note_on_the_runs": "A run of rough relaxations has up to four, with the time of all and the steps of the longest.", "run_times": ["rough r²SCAN relaxations of a search, in our DFT code, 20 runs (168 atoms): 42 to 624 s each on 8 vCPUs (AMD EPYC).", "relaxations with a learned potential, and not DFT, 2 runs (168 atoms): 6 s each on one shared H100.", "rough r²SCAN relaxations of a search, in our DFT code, 60 runs (168 atoms): 156 to 2,482 s each on 4 vCPUs (AMD EPYC, AMD EPYC 9755, Intel Xeon).", "r²SCAN relaxation and single point, in our DFT code, 6 runs (168 atoms): 226 to 908 s each on 8 vCPUs (AMD EPYC, AMD EPYC 9755, Intel Xeon).", "single points in HSE06, DD-PBE0, HISS, with the search for lower states, in our DFT code, 3 runs (168 atoms): 42 to 104 s each on one H100.", "HSE06 relaxation and single point, in our DFT code, 3 runs (168 atoms): 25 to 46 s each on one H100.", "single points in HSE06, DD-PBE0, HISS, with the search for lower states, in our DFT code, 2 runs (168 atoms): 39 s each on one H200.", "HSE06 relaxation and single point, in our DFT code, 2 runs (168 atoms): 20 to 25 s each on one H200.", "r²SCAN force constants by finite differences, in our DFT code, 3 runs (168 atoms): 237 to 468 s each on 8 vCPUs (AMD EPYC, AMD EPYC 9755).", "the molecule O₂ in each method, in our DFT code (2 atoms): 229 s on 8 vCPUs (AMD EPYC).", "the molecule H₂ in each method, in our DFT code (2 atoms): 53 s on one H200.", "single point with r²SCAN, then GW, in our DFT code (168 atoms): 42 s on one H200.", "single point with r²SCAN, then the RPA, in our DFT code (168 atoms): 99 s on one H200.", "single point with r²SCAN, then the RPA, in our DFT code (168 atoms): 105 s on one H100.", "r²SCAN relaxation and single point, in our DFT code (168 atoms): 12 s on one H200.", "single points in r²SCAN, HSE06, DD-PBE0, HISS, with the search for lower states, in our DFT code (168 atoms): 120 s on one H200.", "single points in HSE06, with the search for lower states, in our DFT code (168 atoms): 39 s on one H200."]}